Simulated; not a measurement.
{"formula": "Mg2AgAu4Sn", "space_group": "R-3m", "property": "orbital make-up of the electronic states", "method": {"name": "r²SCAN, with Löwdin's projections of the states", "program": "our DFT code", "known_error": "In our tests on 61 crystals, our DFT code and VASP agreed within 0.05 eV on a centre and 1 point on a share nine times in ten, but another choice of orbitals often changes a share by 10 to 60% of itself, and typically moves a centre by 0.1 eV, or by 0.3 for an early metal's d and 0.7 for a metal's p."}, "notes": ["Our DFT code projects the states on free atoms' orbitals, made orthogonal by Löwdin's method, and our own script averages over energy, so counts and shares are approximate.", "A shell's centre is the mean energy of the middle 80% of its filled states, over all its element's atoms, and its marks are the means around their 10% and 90% points. Its count includes its share of the bonds, so a formally empty shell has one too.", "Energies are from the Fermi level, and states are counted down to −12 eV, or −17 for Sn 5s and Sn 5p. A shell may have gaps between its marks, so its centre is a mean and needn't be a level. Weight in a distant band can pull a mark far out, and the centre too.", "Densities of states are of both spins, and are converged to about 5%, except beside narrow peaks and in dips. Those at the Fermi level are averaged over about 0.1 eV, so beside a steep edge they take in its tail.", "These states are calculated without spin–orbit coupling, which would split Au 5d and Sn 5p."], "caution": "Some of these results are doubtful; see the notes after them.", "structure": {"cell": {"a": 4.667, "c": 23.301}, "sites": [["Mg", "6c", 0, 0, 0.2549], ["Ag", "3a", 0, 0, 0], ["Au", "6c", 0, 0, 0.1224], ["Au", "6c", 0, 0, 0.3747], ["Sn", "3b", 0, 0, 0.5]], "relaxed_in": "r²SCAN", "starting_structure": "a calculated one from the Alexandria database"}, "values": {"filled_shells": {"Ag 4d": {"electrons_per_atom": 9.9, "centre_eV": -4.85, "lower_mark_eV": -6.3, "upper_mark_eV": -3.5}, "Au 5d": {"electrons_per_atom": 9.8, "centre_eV": -4.96, "lower_mark_eV": -6.3, "upper_mark_eV": -3.5}, "Sn 5s": {"electrons_per_atom": 1.7, "centre_eV": -7.65, "lower_mark_eV": -10.2, "upper_mark_eV": -1.6}, "Sn 5p": {"electrons_per_atom": 3.3, "centre_eV": -4.01, "lower_mark_eV": -7.2, "upper_mark_eV": -0.8}}, "states_at_the_fermi_level_per_eV_per_atom": 0.26, "mean_states_per_eV_per_atom_in_ranges_from_the_fermi_level": {"−1.5 to 0 eV": 0.27, "−0.3 to 0 eV": 0.26, "0 to 0.3 eV": 0.27, "0 to 1.5 eV": 0.27}, "shares_at_the_fermi_level_percent": {"Sn 5p": 18, "Au 5d": 10, "Sn 5s": 4, "Ag 4d": 2, "the rest": 65}, "states_at_the_fermi_level_per_eV_per_atom_of_its_element": {"Ag 4d": 0.049, "Au 5d": 0.054, "Sn 5s": 0.091, "Sn 5p": 0.39}}, "ground_state": {"method": "r²SCAN", "program": "our DFT code", "energy_above_hull_meV_per_atom": 59, "magnetic_order": "none"}, "notes_on_the_results": {"notes": ["Within 1.5 eV of the Fermi level the density of states, per eV and atom and averaged over about 0.1 eV, is highest (0.29) at −1.30 eV. Within 1.5 eV of the Fermi level it is lowest (0.24) at +0.70 eV.", "The rest of the states lies in shells that aren't named, such as most elements' outer s, or in no orbital, as between the atoms. At the Fermi level it is so large that the named shells are a poor description. Most metals' empty p shells aren't projected on, so their neighbours' counts and shares take in part of that weight."]}, "run_times": {"this_property": ["Our DFT code, r²SCAN single point with density of states (8 atoms, 9×9×9 k-mesh, 17×17×17 k-mesh for the density of states): 25 s on 16 vCPUs (AMD EPYC)."]}}